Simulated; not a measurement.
{"formula": "Hf2Ni9Ge", "space_group": "P4/mmm", "property": "relaxed structure and formation energy", "method": {"name": "r²SCAN", "program": "dft", "known_error": "On alloys and other crystals with few anions or none in our tests, it missed measured formation enthalpies by 0.05 eV per atom and volumes by 1.5% on average. Its competing phases and elements may have used any of our builds. Put on one zero, their energies agreed within 0.13 meV per atom in nine of ten, but about one magnetic run in fifty ended in another state."}, "notes": ["A learned potential took the relaxation's first steps, and DFT finished it. No distortion of lower symmetry was looked for, except any that an order of spins or orbitals brings, so the crystal may be unstable against one.", "The values with spin–orbit coupling rest on a further run, with no atom moved. All the others leave it out.", "The hull is built from a list of measured and predicted phases of these elements, in the same method. Most of those were relaxed by a learned potential and then loosely by DFT, which in a few left the potential's cell as it was.", "In our tests the cohesive energies of 22 transition metals missed by 0.4 eV per atom on average, and a compound carries its elements' errors in proportion.", "The states at the Fermi level are averaged over about 0.1 eV.", "A label such as Ni1 counts that element's sites, in the structure's order.", "The formation energy is relative to hcp Hf, ferromagnetic fcc Ni and diamond Ge.", "Our list of phases has no other structure of this formula, so none was compared."], "values": {"formation_energy_eV_per_atom": -0.397, "energy_above_hull_meV_per_atom": 19, "cohesive_energy_eV_per_atom": 5.27, "band_gap_eV": 0.0, "states_at_fermi_level_per_eV_per_atom": 0.15, "unenhanced_sommerfeld_coefficient_mJ_per_K2_per_mol_of_atoms": 0.35, "density_g_per_cm3": 10.99, "volume_Å3_per_atom": 12.06, "magnetic_order": "none", "formation_energy_with_spin_orbit_eV_per_atom": -0.401, "band_gap_with_spin_orbit_eV": 0.0, "states_at_fermi_level_with_spin_orbit_per_eV_per_atom": 0.15, "dimensions_of_bonding": 3, "is_polar": false, "nearest_neighbours_Å": {"Ni–Ge": 2.48, "Ni–Ni": 2.48, "Hf–Ni": 2.59}, "neighbours": {"Hf": "12 Ni (4 at 2.59, 4 at 2.61 and 4 at 2.62 Å) [cuboctahedron]", "Ni1": "8 Ni at 2.48 Å and 4 Ge at 2.59 Å [cuboctahedron]", "Ni2": "8 Ni (4 at 2.59 and 4 at 2.62 Å) and 4 Hf at 2.61 Å [cuboctahedron]", "Ni3": "4 Hf at 2.59 Å and 8 Ni (4 at 2.60 and 4 at 2.62 Å) [cuboctahedron]", "Ni4": "8 Ni (2 at 2.48, 4 at 2.59 and 2 at 2.60 Å), 2 Ge at 2.48 Å and 2 Hf at 2.62 Å [cuboctahedron]", "Ge": "12 Ni (8 at 2.48 and 4 at 2.59 Å) [cuboctahedron]"}, "shortest_distances_of_other_pairs_Å": {"Hf–Ge": 3.55, "Hf–Hf": 3.66, "Ge–Ge": 3.66}, "lowest_mixture_of_other_formulas": [{"formula": "HfNi3", "space_group": "P6_3/mmc", "share_of_atoms": 0.667, "formation_energy_eV_per_atom": -0.501}, {"formula": "Ni3Ge", "space_group": "Pm-3m", "share_of_atoms": 0.333, "formation_energy_eV_per_atom": -0.244, "structure_is_from": "the Materials Project"}], "energy_above_that_mixture_meV_per_atom": 19}, "structure": {"cell": {"a": 3.659, "c": 10.811}, "sites": [["Hf", "2g", 0, 0, 0.3282], ["Ni", "1c", 0.5, 0.5, 0], ["Ni", "2e", 0, 0.5, 0.5], ["Ni", "2h", 0.5, 0.5, 0.3266], ["Ni", "4i", 0, 0.5, 0.1551], ["Ge", "1a", 0, 0, 0]], "relaxed_in": "r²SCAN", "before_relaxation": {"source": "a calculated one from the Alexandria database", "space_group": "P4/mmm", "cell": {"a": 3.697, "c": 10.927}, "sites": [["Hf", "2g", 0, 0, 0.3281], ["Ni", "1c", 0.5, 0.5, 0], ["Ni", "2e", 0, 0.5, 0.5], ["Ni", "2h", 0.5, 0.5, 0.3272], ["Ni", "4i", 0, 0.5, 0.156], ["Ge", "1a", 0, 0, 0]]}}, "notes_on_the_results": {"notes": ["The relaxed crystal is itself among the listed phases, one from Alexandria.", "No lower state came from starting with parallel or opposed spins."]}, "run_times": {"relaxation_and_ground_state": ["The learned potential PET-OMat, first guess at the structure, which DFT may not use (12 atoms): 10 s on 4 vCPUs (AMD EPYC).", "r²SCAN single point, 6 runs (12 atoms): from 13 s (256 k-points, light settings) to 28 s (588 k-points) on 4 vCPUs (AMD EPYC), summing to 2.2 min.", "r²SCAN single point, 4 runs (24 atoms, 128 k-points, spin-polarised, light settings): 16 to 27 s each on 16 vCPUs (AMD EPYC), summing to 81 s.", "r²SCAN relaxation (12 atoms, 256 k-points, 6 steps): 14 s on 16 vCPUs (AMD EPYC).", "r²SCAN single point with band energies (12 atoms, 324 k-points, bands at 156 k-points): 13 s on 16 vCPUs (AMD EPYC).", "r²SCAN single point with density of states (12 atoms, 128 k-points, 1,024-point k-mesh for the density of states): 30 s on 4 vCPUs (AMD EPYC).", "r²SCAN+SOC single point with density of states (12 atoms, 128 k-points, 1,024-point k-mesh for the density of states): 29 s on 16 vCPUs (AMD EPYC).", "Together these used 48 vCPU-minutes."]}}